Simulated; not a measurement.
{"formula": "TiTa2S6", "space_group": "C2/m", "property": "relaxed structure and formation energy", "method": {"name": "r²SCAN+rVV10", "program": "dft", "known_error": "On layered crystals in our tests, it missed measured formation enthalpies by 0.08 eV per atom and volumes by 1.9% on average. Its competing phases and elements may have used one too. Put on one zero, their energies agreed within 0.13 meV per atom in nine of ten, but about one magnetic run in fifty ended in another state."}, "notes": ["A learned potential took the relaxation's first steps, and DFT finished it. No distortion of lower symmetry was looked for, except any that an order of spins or orbitals brings, so the crystal may be unstable against one.", "The values with spin–orbit coupling rest on a further run, with no atom moved. All the others leave it out.", "The hull is built from a list of measured and predicted phases of these elements, in the same method. Most of those were relaxed by a learned potential and then loosely by DFT, which in a few left the potential's cell as it was.", "In our tests the cohesive energies of 22 transition metals missed by 0.4 eV per atom on average, and a compound carries its elements' errors in proportion.", "The states at the Fermi level are averaged over about 0.1 eV.", "A label such as S1 counts that element's sites, in the structure's order.", "The formation energy is relative to ω-Ti (lower in r²SCAN+rVV10 than its usual form), bcc Ta and orthorhombic S₈.", "Our list of phases has no other structure of this formula, so none was compared."], "values": {"formation_energy_eV_per_atom": -1.3, "energy_above_hull_meV_per_atom": 15, "cohesive_energy_eV_per_atom": 5.75, "band_gap_eV": 0.0, "states_at_fermi_level_per_eV_per_atom": 0.41, "unenhanced_sommerfeld_coefficient_mJ_per_K2_per_mol_of_atoms": 0.97, "density_g_per_cm3": 5.59, "volume_Å3_per_atom": 19.87, "magnetic_order": "none", "formation_energy_with_spin_orbit_eV_per_atom": -1.297, "band_gap_with_spin_orbit_eV": 0.0, "states_at_fermi_level_with_spin_orbit_per_eV_per_atom": 0.42, "dimensions_of_bonding": 2, "is_polar": false, "nearest_neighbours_Å": {"Ta–S": 2.42, "Ti–S": 2.44}, "neighbours": {"Ti": "6 S at 2.44 Å [TiS₆ octahedron, angles 87 to 93°]", "Ta": "6 S at 2.42 to 2.49 Å [TaS₆ octahedron, angles 86 to 93°]", "S1": "1 Ti at 2.44 Å and 2 Ta at 2.45 Å", "S2": "3 Ta (2 at 2.47 and 1 at 2.49 Å)", "S3": "1 Ta at 2.42 Å and 2 Ti at 2.44 Å"}, "shortest_distances_of_other_pairs_Å": {"Ti–Ta": 3.35, "Ti–Ti": 3.38, "Ta–Ta": 3.38}, "lowest_mixture_of_other_formulas": [{"formula": "TaS2", "space_group": "P6_3/mmc", "share_of_atoms": 0.5, "formation_energy_eV_per_atom": -1.209, "structure_is_from": "the Materials Project"}, {"formula": "Ti2TaS6", "space_group": "P-31m", "share_of_atoms": 0.5, "formation_energy_eV_per_atom": -1.421, "structure_is_by_analogy": true}], "energy_above_that_mixture_meV_per_atom": 15}, "structure": {"cell": {"a": 15.539, "b": 3.375, "c": 7.171, "beta": 108.05}, "sites": [["Ti", "2a", 0, 0, 0], ["Ta", "4i", 0.3362, 0, 0.6692], ["S", "4i", 0.1647, 0, 0.0831], ["S", "4i", 0.168, 0, 0.5848], ["S", "4i", 0.4995, 0, 0.7548]], "relaxed_in": "r²SCAN+rVV10", "before_relaxation": {"source": "a calculated one from the Alexandria database", "space_group": "C2/m", "cell": {"a": 16.602, "b": 3.388, "c": 7.765, "beta": 113.59}, "sites": [["Ti", "2a", 0, 0, 0], ["Ta", "4i", 0.3366, 0, 0.6701], ["S", "4i", 0.16, 0, 0.0961], ["S", "4i", 0.1726, 0, 0.5706], ["S", "4i", 0.4953, 0, 0.7688]]}}, "notes_on_the_results": {"notes": ["Through its 6 S, Ti shares edges with 2 Ti and 4 Ta. Through its 6 S, Ta shares edges with 2 Ti and 4 Ta.", "The strongest bonds, judged by their lengths, form layers, and the shortest contact between those is S–S at 3.59 Å.", "No lower state came from starting with parallel or opposed spins."]}, "run_times": {"relaxation_and_ground_state": ["The learned potential PET-MAD, first guess at the structure, which DFT may not use (9 atoms): 18 s on 4 vCPUs (AMD EPYC).", "r²SCAN+rVV10 single point, 2 runs (9 atoms): 12 s (60 k-points, spin-polarised) and 12 s (192 k-points, light settings) on 4 vCPUs.", "r²SCAN+rVV10 single point, 7 runs (spin-polarised, light settings): from 7 s (9 atoms, 192 k-points) to 17 s (18 atoms, 96 k-points) on 16 vCPUs (AMD EPYC), summing to 82 s.", "r²SCAN+rVV10 relaxation, 2 runs (9 atoms): 13 s (192 k-points, 8 steps) and 15 s (525 k-points, 5 steps) on 16 vCPUs (AMD EPYC).", "r²SCAN+rVV10 single point with band energies (9 atoms, 288 k-points, bands at 386 k-points): 15 s on 16 vCPUs (AMD EPYC).", "r²SCAN+rVV10 single point with density of states (9 atoms, 108 k-points, 864-point k-mesh for the density of states): 7 s on 16 vCPUs (AMD EPYC).", "r²SCAN+rVV10+SOC single point with density of states (9 atoms, 108 k-points, 864-point k-mesh for the density of states): 21 s on 16 vCPUs (AMD EPYC).", "Together these used 44 vCPU-minutes."]}}